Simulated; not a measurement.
{"formula": "Eu2YbTaO6", "space_group": "C2/m", "property": "magnetic ordering temperature, exchange couplings and magnons", "method": {"name": "r²SCAN+U (U = 5.4 eV on Eu) linear response, with a classical Monte Carlo", "program": "The DFT code and UppASD 6.0.2", "known_error": "In our tests on seven compounds of Eu that r²SCAN makes ferromagnetic metals, its model ordered at 0.6 to 4.4 times the measured temperature, and found a lower order than ferromagnetism in the six that are really antiferromagnets."}, "notes": ["These values belong to the calculated collinear order, which may well not be the real one, and another order would have others.", "The spins are turned slightly, with all the electrons free to relax, and the energy is mapped on E = −Σ J e·e over pairs of unit vectors, so a positive J favours parallel spins.", "The response is on a k-mesh of 729 points, with 112 empty bands and a smearing of 0.1 eV.", "The Curie–Weiss temperature is much rougher than an ordering temperature, and can have the wrong sign where couplings compete.", "The remaining notes are on the crystal's structure and ground state.", "r²SCAN can make the volume of a compound of divalent Eu 5% too small. r²SCAN binds trivalent Yb too weakly, by about 0.6 eV for each Yb atom beyond its usual error, and divalent YbCl₂ by 0.4, in our tests against measurement. It also puts Yb's filled 4f levels too high, which narrows the gap of a compound of divalent Yb or closes it.", "r²SCAN can give a metal moments that are too large, or that the real one lacks, and can choose the wrong order."], "caution": "Some of these results are doubtful; see the notes after them.", "values": {"curie_temperature_K": null}, "structure": {"cell": {"a": 9.956, "b": 5.796, "c": 5.831, "beta": 124.69}, "sites": [["Eu", "4i", 0.2477, 0, 0.7283], ["Yb", "2a", 0, 0, 0], ["Ta", "2d", 0, 0.5, 0.5], ["O", "4i", 0.2689, 0, 0.1648], ["O", "8j", 0.0597, 0.2605, 0.3274]], "relaxed_in": "r²SCAN", "starting_structure": "a calculated one from the Alexandria database"}, "ground_state": {"method": "r²SCAN", "program": "dft", "energy_above_hull_meV_per_atom": 18, "magnetic_order": "ferrimagnetic", "kind_of_order_is_decided_in_this_method": false}, "notes_on_the_results": {"notes": ["Because of the f moments of Yb, none of the figures below is given as a value.", "An oxide or a halide without a gap is often a false metal, whose couplings can be far from the real crystal's.", "In this calculation it has a gap of only 0.08 eV. That is judged on a k-mesh, between whose points so narrow a gap may close. Its spins are Eu 6.49 μB, with what they induce around them. The moment on Yb (0.81 μB) counts as induced, and not as a spin. Spin–orbit coupling is left out, and the functional describes the f moments of Yb badly, so what follows may be far from the truth.", "The chief couplings in meV, each with the first atom's number of such neighbours: Eu–Eu +0.46 (2 at 3.95 Å), +0.56 (1 at 4.06 Å), +1.26 (1 at 4.14 Å), +0.30 (2 at 4.28 Å), +0.41 (4 at 5.76 Å), +0.32 (4 at 5.84 Å), +0.18 (2 at 5.84 Å). They are chosen by strength, number and nearness, and the strongest left out is Eu–Eu +0.51 (2 at 5.80 Å).", "All of one atom's couplings add up to: Eu +9.12 meV. The model fades them out between 7 and 14 Å, and each sum is of the faded ones, though the chief couplings are given whole. Couplings that aren't listed change these sums markedly.", "In the model this order is stable against every small turn, so no spiral, canting or other order lies lower.", "In a classical Monte Carlo (UppASD) it orders at 30 K, against 35 K in mean field. The Curie–Weiss temperature is +35 K for these classical spins, and would be (S + 1)/S times that for quantum spins S with the same magnons.", "Magnons, by UppASD's linear spin-wave theory without anisotropy: their band is 3.6 meV wide, and the stiffness D of ħω = Dq² is 14 meV Å², the geometric mean of three principal values that run from 10 to 18. That is an exchange stiffness A of 0.53 pJ/m.", "In our tests this response put near neighbours' couplings up to about 4 meV too far in favour of the order that it started from. With couplings as weak as these, that can decide whether the order is stable, and raise its temperature and its magnons' energies and speeds.", "The remaining notes are on the crystal's structure and ground state.", "The crystal lies 18 meV per atom above another structure of this formula, one built by analogy with a form of Sr₂YbTaO₆, in space group P2_1/c.", "The magnetic order is undecided, since the lowest states are too close to rank with confidence.", "r²SCAN puts europium's filled 4f states too high, which often closes a gap, and then makes its magnetic order unreliable. In that functional the crystal's electrons nearly fill whole bands, so the real one may well be a semiconductor.", "Spin–orbit coupling takes the ground state's density of states at the Fermi level from 1.17 to 1.45 per eV per atom. So large a change may come from a sharp peak, and is then unreliable."]}, "run_times": {"this_property": ["r²SCAN+U single point (10 atoms, 5×5×5 k-mesh, spin-polarised, light settings): 76 s on 4 vCPUs (Intel Xeon).", "r²SCAN+U single point with exchange couplings (10 atoms, 9×9×9 k-mesh, spin-polarised): 46 min on 16 vCPUs (Intel Xeon).", "UppASD, classical Heisenberg Monte Carlo temperature scan with the model's ground state and spin waves (2 spins and 170 couplings per cell, supercells of some thousands of spins): 21 s on 16 vCPUs (AMD EPYC).", "Together these used 12 vCPU-hours."]}}